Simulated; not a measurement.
{"stack_from_the_bottom_up": "Mo(110) | ScAl(110)", "subject": "The electrical resistance and the adhesion of a clean, sharp join of two conductors, as at the floor of a via in a chip's wiring.", "series": ["Sharp joins with Mo(110) (what changes is the other conductor, and with it the match of the lattices)", "Sharp joins with ScAl(110) (what changes is the other conductor, and with it the match of the lattices)"], "method": {"structure": "Plane-wave PAW r²SCAN in our DFT code, at 0 K, with a smooth cutoff centred on 450 eV and no spin–orbit coupling. The slab has 85 atoms and 64 Å², with vacuum beyond it and a dipole correction. Its crystals share one plane lattice, at which each bulk was relaxed along the normal. Each lead's outer planes keep that bulk's spacing, and the upper ones move as one block. The rest was relaxed with 12 k-points in the plane and 0.2 eV of Gaussian smearing, without spin.", "search": "The learned potentials PET-MAD-XS and PET-MAD proposed forms, in 360 relaxations and short anneals. Those varied each crystal's translation and twin, and the number of each lead's atoms at its face (by whole formula units), which come from or go to its bulk. 2 of 2 independent searches ended within 0.01 J/m² of PET-MAD's lowest. r²SCAN relaxed 4 forms, and the lowest that kept both leads' crystals whole is given. The faces, their terminations and orientation, and the repeat were chosen, and not searched. The interfaces were kept sharp, so mixing and reaction weren't tried.", "resistance": "Landauer transmission at zero bias between two semi-infinite perfect crystals, from plane-wave PAW DFT in our DFT code, in r²SCAN, PBEsol and LAK (the meta-GGA of Lebeda, Aschebrock and Kümmel), all on one structure. The junction's potential comes from a slab of 162 atoms, with about 15 Å or more of each crystal, k-points that span 38 Å or more, a Gaussian smearing of 0.1 eV and no search for lower electronic states. Each crystal's potential comes from a bulk run of its own. The plane waves fade out smoothly around 450 eV in r²SCAN, 300 eV in PBEsol and 570 eV in LAK. The conductance per area, G, is averaged over the electrons' energies at 300 K, with the atoms at rest, and is summed over 74 inequivalent k-points in r²SCAN, on a fixed mesh of 12×12. With G₁ and G₂ the perfect crystals' ballistic conductances, the specific resistance is 1/G − (1/G₁ + 1/G₂)/2, a formula that takes the arriving electrons' directions to be randomised. 1 fΩ m² is 10⁻¹⁵ Ω m².", "adhesion": "The work of adhesion parts two materials. A bare lead is left with a perfect, pure face, for which any atoms come from or go to its bulk. Each half keeps the stack's plane lattice, and was shaken and relaxed by r²SCAN, with no search for reconstructions. The energies are single points with 30 k-points and 0.15 eV of smearing, extrapolated to none, each with a search for lower electronic states, which tries other magnetic orders in r²SCAN only. PBEsol and RPBE use r²SCAN's structures, scaled evenly to their own mean volume of the two leads."}, "checks_and_errors": {"resistance": "This method missed its lab check. On sharp joins of 27 pairs of elemental metals, the main method differed from the resistances measured in cold, mostly sputtered multilayers by a factor of 1.8 on average, with 16 too high, and several off by over threefold. A magnet counted by a quarter of the sum of its two spins' resistances. Without the 4 pairs that mix most in those samples the mean factor was 1.6. Where two pairs' measurements differ by over 75%, it ordered them rightly 83% of the time. Through a layer of h-BN it was many orders of magnitude under the one measurement, whose transferred sheet may not have been in clean contact. We found no usable measurement for a conducting liner, a residue or a compound's join. As a second code, SIESTA with TBtrans repeated 88 of our smaller junctions in PBEsol, on the same structures and by the same formula. Of those, 53 had a liner or residue, and 81 were drawn at random. It gave no result on 2 more. It hadn't finished 2 more. Our DFT code's whole resistance differed from SIESTA's by a median 1.9%, and by at most 17%.", "adhesion": "Works of adhesion missed our lab check, on 12 similar pairs, nearly all with Cu. Clean cells at 0 K differed from the measurements, most of which were made hot, by 99% of their size on average (10 too high).", "our_tests_of_these_stacks": "In 12 stacks, longer leads with refined k-points moved the resistance by under 4%, but by 9% through graphene. In eight, denser k-points moved the work by under 1%. Relaxing 4 Å more of each lead moved the work by up to 3%, and the resistance by up to 4% in six joins and by 5, 9 and 21% through three crystalline films. In 12 joins drawn at random, a search of twice the effort from another seed found a form over 0.01 J/m² lower once, by 0.02 J/m². Another orientation can change both values far more. ", "limits": "A real join is often rough, mixed or contaminated. A small repeat has no widely spaced misfit dislocations, and fixes the crystals' orientation and strain."}, "layers_in_r²SCAN": {"lower Mo": {"crystal": "bcc", "surface_cells": 9, "principal_strains_in_the_plane_percent": [0.4, 0.4], "strain_along_the_normal_percent": -0.4}, "upper ScAl": {"crystal": "CsCl type", "surface_cells": 4, "principal_strains_in_the_plane_percent": [-0.4, -0.4], "strain_along_the_normal_percent": 0.1, "least_angle_between_its_closest_rows_and_those_of_the_crystal_below_deg": 19}, "atoms_added_to_the_lower_and_the_upper_lead's_perfect_face": [0, 0]}, "resistance": {"by_method": {"r²SCAN": {"specific_resistance_fOhm_m2": 3.25, "conductance_per_fOhm_m2": 0.2005, "perfect_crystal's_ballistic_conductance_per_fOhm_m2": {"lower Mo": 1.16, "upper ScAl": 0.383}, "percent_of_channels_reflected": {"lower Mo": 82.8, "upper ScAl": 47.6}, "percent_that_must_reflect_for_want_of_a_channel_at_the_same_wavevector_of_this_cell": {"lower Mo": 67.0, "upper ScAl": 0.0}, "change_in_the_resistance_on_every_other_k_point_percent": -3.6}, "PBEsol": {"specific_resistance_fOhm_m2": 3.17, "conductance_per_fOhm_m2": 0.2046, "perfect_crystal's_ballistic_conductance_per_fOhm_m2": {"lower Mo": 1.21, "upper ScAl": 0.384}, "percent_of_channels_reflected": {"lower Mo": 83.1, "upper ScAl": 46.7}, "percent_that_must_reflect_for_want_of_a_channel_at_the_same_wavevector_of_this_cell": {"lower Mo": 68.0, "upper ScAl": 0.0}, "change_in_the_resistance_on_every_other_k_point_percent": -2.4}, "LAK": {"specific_resistance_fOhm_m2": 3.47, "conductance_per_fOhm_m2": 0.1901, "perfect_crystal's_ballistic_conductance_per_fOhm_m2": {"lower Mo": 1.09, "upper ScAl": 0.374}, "percent_of_channels_reflected": {"lower Mo": 82.6, "upper ScAl": 49.2}, "percent_that_must_reflect_for_want_of_a_channel_at_the_same_wavevector_of_this_cell": {"lower Mo": 66.0, "upper ScAl": 0.0}, "change_in_the_resistance_on_every_other_k_point_percent": -3.7}}, "range_across_methods_as_percent_of_their_mean": 8.9, "what_it_adds_to_a_via_of_10_by_10_nm_in_r²SCAN_ohm": 32.5, "specific_resistance_if_the_join_scattered_every_electron_at_random_from_r²SCAN's_leads_fOhm_m2": 1.74}, "adhesion": {"lower Mo | upper ScAl": {"work_of_adhesion_J_m2": {"r²SCAN": 3.53, "PBEsol": 3.72, "RPBE": 3.03}, "work_functions_of_the_parted_faces_in_r²SCAN_eV": {"lower half": 4.5, "upper half": 3.68}}}, "with_copper_for_comparison": {"Cu(111) | Mo(110)": {"specific_resistance_fOhm_m2": {"r²SCAN": 1.46, "PBEsol": 1.39, "LAK": 1.53}, "work_of_adhesion_J_m2": {"r²SCAN": 3.58, "PBEsol": 3.82, "RPBE": 2.85}}, "Cu(111) | ScAl(110)": {"specific_resistance_fOhm_m2": {"r²SCAN": 2.77, "PBEsol": 2.72, "LAK": 2.89}, "work_of_adhesion_J_m2": {"r²SCAN": 2.66, "PBEsol": 2.83, "RPBE": 2.07}}}, "bonds_and_charges_in_r²SCAN": {"lower Mo | upper ScAl": {"spacing_of_the_two_first_layers_A": 2.34, "their_ranges_of_heights_A": [0.12, 0.38], "pairs_of_the_two_materials": {"Mo-Al": {"shortest_A": 2.6, "within_3.19_A": {"per_nm2": 22.0, "mean_A": 2.88}}, "Mo-Sc": {"shortest_A": 2.69, "within_3.48_A": {"per_nm2": 20.4, "mean_A": 3.06}}}, "atoms_at_the_interface": {"lower Mo": {"Mo": {"atoms": 9, "mean_bader_charge_e": -0.37}}, "upper ScAl": {"Sc": {"atoms": 4, "mean_bader_charge_e": 1.33}, "Al": {"atoms": 4, "mean_bader_charge_e": -0.46}}}}, "the leads' deeper relaxed planes": {"lower Mo": {"Mo": {"atoms": 18, "mean_bader_charge_e": 0.01}}, "upper ScAl": {"Sc": {"atoms": 8, "mean_bader_charge_e": 1.28}, "Al": {"atoms": 8, "mean_bader_charge_e": -1.31}}}, "net_bader_charge_e_per_nm2": {"lower Mo": -5.1, "upper ScAl": 5.1}}, "structure": {"about": "The relaxed slab. Its first 18 atoms and its next 16 are perfect crystal, which the lower and the upper lead continue.", "cell_A": [[8.2208, 0.0, 0.0], [-2.7403, 7.7506, 0.0], [0.0, 0.0, 34.0]], "atoms_A": [["Mo", 3.654, 5.167, 8.719], ["Mo", 5.481, 0.0, 8.719], ["Mo", 4.567, 2.584, 8.719], ["Mo", -1.827, 5.167, 8.719], ["Mo", 0.0, 0.0, 8.719], ["Mo", -0.913, 2.584, 8.719], ["Mo", 0.913, 5.167, 8.719], ["Mo", 2.74, 0.0, 8.719], ["Mo", 1.827, 2.584, 8.719], ["Mo", 4.567, 6.459, 6.5], ["Mo", 6.394, 1.292, 6.5], ["Mo", 5.481, 3.875, 6.5], ["Mo", -0.913, 6.459, 6.5], ["Mo", 0.913, 1.292, 6.5], ["Mo", 0.0, 3.875, 6.5], ["Mo", 1.827, 6.459, 6.5], ["Mo", 3.654, 1.292, 6.5], ["Mo", 2.74, 3.875, 6.5], ["Sc", 6.402, 3.237, 24.985], ["Sc", 0.921, 7.112, 24.985], ["Sc", 0.921, 1.299, 24.985], ["Sc", 3.661, 5.174, 24.985], ["Al", 3.661, 2.268, 24.985], ["Al", -1.819, 6.143, 24.985], ["Al", 6.402, 0.33, 24.985], ["Al", 0.921, 4.205, 24.985], ["Sc", -0.449, 5.174, 27.372], ["Sc", 5.031, 1.299, 27.372], ["Sc", 2.291, 3.237, 27.372], ["Sc", 5.031, 7.112, 27.372], ["Al", 5.031, 4.205, 27.372], ["Al", 2.291, 0.33, 27.372], ["Al", -0.449, 2.268, 27.372], ["Al", 2.291, 6.143, 27.372], ["Mo", 0.914, 1.292, 15.407], ["Mo", 0.053, 3.852, 15.307], ["Mo", -0.966, 6.482, 15.308], ["Mo", 3.611, 1.333, 15.307], ["Mo", 2.801, 3.956, 15.358], ["Mo", 1.702, 6.548, 15.427], ["Mo", 6.437, 1.251, 15.307], ["Mo", 5.605, 3.786, 15.427], ["Mo", 4.507, 6.379, 15.359], ["Mo", 1.829, 2.586, 13.152], ["Mo", 0.914, 5.192, 13.147], ["Mo", 2.724, 0.012, 13.147], ["Mo", 4.592, 2.593, 13.147], ["Mo", 3.654, 5.167, 13.236], ["Mo", 2.716, 7.742, 13.147], ["Mo", -0.896, 2.572, 13.147], ["Mo", 6.393, 5.142, 13.147], ["Mo", -0.001, -0.002, 13.153], ["Mo", 2.74, 3.875, 10.945], ["Mo", 1.831, 6.456, 10.955], ["Mo", 3.652, 1.296, 10.938], ["Mo", 5.477, 3.878, 10.955], ["Mo", 4.568, 6.459, 10.945], ["Mo", 6.396, 1.287, 10.938], ["Mo", 0.004, 3.875, 10.937], ["Mo", -0.917, 6.46, 10.937], ["Mo", 0.913, 1.292, 10.937], ["Sc", -0.45, 5.168, 17.787], ["Sc", 5.025, 1.292, 17.785], ["Sc", 2.106, 2.976, 17.766], ["Sc", 5.206, 7.359, 17.766], ["Al", 4.75, 4.394, 17.811], ["Al", 2.509, 0.164, 17.433], ["Al", -0.68, 2.42, 17.433], ["Al", 2.565, 5.94, 17.809], ["Sc", 0.893, 7.124, 20.116], ["Sc", 6.423, 3.214, 20.117], ["Sc", 3.658, 5.17, 20.282], ["Sc", 0.917, 1.293, 20.121], ["Al", -1.845, 6.129, 20.223], ["Al", 3.657, 2.288, 20.222], ["Al", 0.941, 4.208, 20.224], ["Al", 6.397, 0.301, 20.222], ["Sc", 5.031, 1.298, 22.595], ["Sc", -0.449, 5.174, 22.596], ["Sc", 5.032, 7.114, 22.61], ["Sc", 2.289, 3.233, 22.611], ["Al", 2.29, 0.33, 22.551], ["Al", 5.059, 4.186, 22.586], ["Al", 2.263, 6.162, 22.586], ["Al", -0.449, 2.267, 22.551]]}, "run_times": ["r²SCAN relaxation of a bulk crystal, in our DFT code (1 atoms): 4 s on 8 vCPUs (AMD EPYC).", "r²SCAN relaxation of a bulk crystal, in our DFT code (2 atoms): 6 s on 16 vCPUs (AMD EPYC).", "r²SCAN relaxation of the bulk crystals on their common plane lattice, in our DFT code (2 atoms): 25 s on 16 vCPUs (Intel Xeon).", "search for the stack's forms with the learned potentials PET-MAD-XS and PET-MAD, 2 runs (85 atoms): 229 to 234 s each on 16 vCPUs (Intel Xeon).", "r²SCAN relaxation of the stack, in our DFT code, 4 runs (85 atoms): 229 to 1,744 s each on 16 vCPUs (AMD EPYC, Intel Xeon).", "r²SCAN single point, in our DFT code, 3 runs (40 to 85 atoms): 1,030 to 1,266 s each on 16 vCPUs (AMD EPYC, Intel Xeon).", "r²SCAN relaxation of one of the parted halves, in our DFT code, 2 runs (40 to 45 atoms): 94 to 142 s each on 16 vCPUs (Intel Xeon).", "PBEsol relaxation of a bulk crystal, in our DFT code (1 atoms): 6 s on 8 vCPUs (AMD EPYC).", "PBEsol relaxation of a bulk crystal, in our DFT code (2 atoms): 7 s on 16 vCPUs (AMD EPYC).", "PBEsol single point, in our DFT code, 3 runs (40 to 85 atoms): 214 to 1,417 s each on 16 vCPUs (AMD EPYC, Intel Xeon).", "RPBE relaxation of a bulk crystal, in our DFT code (1 atoms): 6 s on 8 vCPUs (AMD EPYC).", "RPBE relaxation of a bulk crystal, in our DFT code (2 atoms): 7 s on 16 vCPUs (AMD EPYC).", "RPBE single point, in our DFT code, 3 runs (40 to 85 atoms): 233 to 1,252 s each on 16 vCPUs (AMD EPYC, Intel Xeon).", "r²SCAN transmission in our DFT code (162 atoms): 65 s on one H100.", "PBEsol transmission in our DFT code (162 atoms): 58 s on one H100.", "LAK transmission in our DFT code (162 atoms): 96 s on one H100."]}